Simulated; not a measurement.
{"formula": "C18H10F2N2O4", "space_group": "P-1", "property": "band gap", "method": {"name": "HSE06, without phonons or spin–orbit coupling, but for the values that name the coupling", "program": "dft", "known_error": ""}, "notes": ["Coordinates of k are in the reciprocal axes of the conventional cell."], "values": {"band_gap_eV": 2.15, "gap_type": "indirect", "valence_top_at": "zone-boundary point k = (0.5, 0, −0.5)", "conduction_bottom_at": "zone-boundary point k = (0, 0, 0.5)", "least_direct_gap_eV": 2.27, "least_direct_gap_at": "zone-boundary point k = (0, 0.5, 0)", "band_gap_with_spin_orbit_eV": 2.15}, "structure": {"cell": {"a": 3.846, "b": 8.81, "c": 11.111, "alpha": 103.88, "beta": 95.15, "gamma": 97.5}, "sites": [["C", "2i", 0.0227, 0.2274, 0.4809], ["C", "2i", 0.0058, 0.8467, 0.9166], ["C", "2i", 0.0376, 0.8164, 0.4119], ["C", "2i", 0.1384, 0.2744, 0.706], ["C", "2i", 0.1905, 0.0331, 0.124], ["C", "2i", 0.1818, 0.8842, 0.034], ["C", "2i", 0.2662, 0.3656, 0.4876], ["C", "2i", 0.3702, 0.4096, 0.7165], ["C", "2i", 0.4404, 0.4592, 0.6077], ["H", "2i", 0.141, 0.3123, 0.2486], ["H", "2i", 0.0849, 0.2358, 0.7886], ["H", "2i", 0.112, 0.8403, 0.6098], ["H", "2i", 0.2242, 0.9212, 0.4153], ["H", "2i", 0.4962, 0.5198, 0.1938], ["O", "2i", 0.0079, 0.7105, 0.8386], ["O", "2i", 0.3491, 0.0654, 0.23], ["N", "2i", 0.3309, 0.409, 0.3833], ["F", "2i", 0.3619, 0.7793, 0.0713]], "relaxed_in": "r²SCAN+rVV10", "starting_structure": "a measured one from the Crystallography Open Database"}, "ground_state": {"method": "r²SCAN+rVV10", "program": "dft", "energy_above_hull_meV_per_atom": 326, "band_gap_eV": 1.3, "magnetic_order": "none"}, "notes_on_the_results": {"notes": ["Spin–orbit coupling doesn't change the gap in r²SCAN on this structure, and so is taken not to change HSE06's.", "The remaining notes are on the crystal's structure and ground state.", "Its volume ends 9% smaller than in the measured structure from which it began. The calculation leaves out thermal and zero-point expansion."]}, "run_times": {"this_property": ["HSE06 single point with band energies (36 atoms, 48 k-points, bands at 4 k-points): 23 s on 32 vCPUs (AMD EPYC).", "r²SCAN single point, 2 runs (36 atoms): 4 s (32 k-points) and 14 s (120 k-points) on 16 vCPUs (AMD EPYC).", "r²SCAN single point with band energies, 2 runs (36 atoms, 32 k-points): 16 s (bands at 130 k-points) and 16 s (bands at 66 k-points) on 16 vCPUs (AMD EPYC).", "r²SCAN+SOC single point with band energies (36 atoms, 32 k-points, with a search for the band edges over many further k-points): 25 s on 16 vCPUs (AMD EPYC).", "Together these used 32 vCPU-minutes.", "Of these, the runs added for a study of the band edges with spin–orbit coupling (methods run: r²SCAN, r²SCAN+SOC) used 20 vCPU-minutes.", "A calculation may also rest on runs that weren't added for it."]}}